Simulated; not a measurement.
{"title": "Electromigration barriers: the Al adatom on RhAl(210)", "crystal": {"formula": "RhAl", "structure": "CsCl type", "space group": "Pm-3m (221)", "r²SCAN conventional cell's edges in Å, and its angles": [2.978, 2.978, 2.978, 90.0, 90.0, 90.0]}, "face": "An ideal cut, bare and relaxed, with no search for a reconstruction or segregation. It has Al outermost. Of this plane's 2 ideal cuts it's the lowest in r²SCAN, at the exact composition. Those cuts are all between whole layers. A face with only part of its top layer wasn't among them, and can be lower.", "method": "Plane-wave PAW DFT, in a periodic slab of 84 atoms, 8.5 Å thick, with its lowest layers held, about 15 Å of vacuum and a dipole correction, at the perfect crystal's lattice at 0 K, with no spin–orbit coupling or zero-point energy. The learned potential PET-MAD proposed the starting structures, and gives none of the values. Structures and vibrations are r²SCAN's, without spin, with 0.25 eV of Gaussian smearing and k-points about 0.24 Å⁻¹ apart. Energies are single points on an interpolated mesh that is twice as fine, extrapolated from 0.15 eV of smearing to none, each with a search for lower electronic and magnetic states at 0.28 Å⁻¹. PBEsol and RPBE take those structures, scaled to their own volumes of the crystal. The smooth cutoff's middle is 450 eV in r²SCAN and 360 eV in the others. The vibrations of form 2 were run separately, in 4 minutes on an H100, and aren't among its listed runs.", "lab_check": "This method missed its lab check. The main method differed from 11 measured barriers of a metal's own adatom, on faces of Al, Cu, Ir, Rh and W, by 22% on average (9 too high), and gave no value for 1 more. Our limit for passing is 20%. Vacancies, formation energies and compounds' faces are unchecked.", "our_tests": "In r²SCAN, on pure metals, larger slabs moved 47 defects' easiest barriers on average by 5% of their mean size (0.29 eV at most, and 8 by over 10%), their formation energies by 10% (0.22 eV, and 22), and 39 activation energies by 4% (0.28 eV, and 7). Denser k-points moved barriers and activation energies by under 1% on average, and δD's prefactor by up to twofold. Compounds' faces weren't tested so. A search can miss a lower form or route. ", "about": "As this defect travels it carries 1 Al atom with it. A migration barrier is the highest saddle of the lowest route found on which the defect advances without end, over the lowest form that has the same atoms, which needn't lie on that route. How much it carries depends on its number too, so the activation energy adds its formation energy, with atoms taken from or given to the bulk. That is an effective energy at 300 °C, with the chemical potentials that the bulk's single defects set at the exact composition. δD is its number per area in equilibrium, with its vibrations' entropy, times its diffusion coefficient and an atom's volume, on a terrace with no steps or thermal expansion. Neither δD nor the activation energy is given where it forms for under 0.15 eV in this slab, since a face with so cheap a defect wouldn't stay as it was cut. Rates are from classical harmonic transition-state theory, with the forms in equilibrium with each other, and are poor for barriers under about 0.15 eV. All methods use r²SCAN's vibrations of all the free atoms, in which any mode under 0.9 THz counts as that, but for a saddle's unstable one. Diffusion is that of a walk on the listed hops. A hop with no prefactor of its own takes that of r²SCAN's limiting one, and a form with no vibrations of its own takes the entropy of r²SCAN's lowest. The walk's count of parallel paths can be threefold off. The temperatures stand for a working chip, an accelerated test and the hottest step in making its wiring, at zero pressure. The current's force isn't calculated here. Lengths are in Å, volumes in Å³, charges in e and moments in μB. Bader charges are rough, and are left out where the program found their basins unstable.", "search": {"about": "The potential tried the extra atom's hops, alone and in exchange with a neighbour. The defect could have at most two further misplaced atoms or empty sites, within about 5 Å, and no deeper than 1.6 Å. That width left out its displaced neighbours. A second search, from another seed, went on from the first. It sought no saddle over 7 eV. r²SCAN screened the likely hops by single points, and refined the lowest routes by climbing-image elastic bands.", "on the potential": {"forms": 4, "elastic bands": 23}, "in r²SCAN": {"single points": 5, "relaxations": 2, "elastic bands": 2}}, "supercell": [[8.9356, -6.6602, 0.0], [8.9356, 6.6602, 0.0], [0.0, 0.0, 24.0]], "top layers of the clean face, in r²SCAN": {"Al": {"mean Bader charge": 1.72}, "Rh": {"mean Bader charge": -2.34}}, "forms, with energies over each method's lowest": [{"form": 1, "energy, eV": {"r²SCAN": 0.0, "PBEsol": 0.0, "RPBE": 0.0}, "in r²SCAN": {"parts": [{"part": "Al adatom", "height over the top": 0.91, "straight beneath": "Rh, 6.8 down", "neighbours": {"Al": "2 at 2.66, 2 at 2.84", "Rh": "1 at 2.68, 1 at 3.20"}, "Bader charge": 0.29}], "structure": {"elements, in order": "Al18Rh18Al25Rh24", "positions": [[10.4249, -1.998, 7.166], [10.4249, -4.6621, 8.4981], [10.4249, -0.666, 9.8301], [13.4034, -1.998, 7.166], [4.4678, 1.9981, 8.4981], [13.4034, -0.666, 9.8301], [7.4464, 4.6622, 7.166], [7.4464, 1.9981, 8.4981], [16.382, -0.666, 9.8301], [10.4249, 4.6622, 7.166], [10.4249, 1.9981, 8.4981], [1.4893, -0.666, 9.8301], [4.4678, -1.998, 7.166], [13.4034, 1.9981, 8.4981], [4.4678, -0.666, 9.8301], [7.4464, -1.998, 7.166], [7.4464, -4.6621, 8.4981], [7.4464, -0.666, 9.8301], [8.9356, -3.9961, 6.5], [0.0, 0.0, 7.832], [8.9356, -2.6641, 9.1641], [11.9142, -3.9961, 6.5], [2.9785, 0.0, 7.832], [11.9142, -2.6641, 9.1641], [5.9571, 2.6641, 6.5], [5.9571, 0.0, 7.832], [5.9571, 3.9961, 9.1641], [8.9356, 2.6641, 6.5], [8.9356, 0.0, 7.832], [8.9356, 3.9961, 9.1641], [11.9142, 2.6641, 6.5], [11.9142, 0.0, 7.832], [11.9142, 3.9961, 9.1641], [5.9571, -3.9961, 6.5], [14.8927, 0.0, 7.832], [5.9571, -2.6641, 9.1641], [10.4231, -3.3087, 11.18], [1.4853, 0.6793, 12.5067], [10.4016, -1.8961, 13.9415], [10.4094, -4.8495, 15.0496], [13.3883, -3.3067, 11.1742], [4.4727, 0.696, 12.4948], [13.3523, -1.9027, 13.9231], [4.4839, 1.8594, 15.0425], [7.4364, 3.3529, 11.1508], [7.4566, 0.7215, 12.4957], [7.3516, 4.7087, 13.8435], [7.4974, 1.9981, 15.1494], [10.435, 3.3529, 11.1507], [10.4147, 0.7216, 12.4958], [10.5197, 4.7091, 13.8426], [10.3737, 1.9992, 15.1509], [4.4828, -3.3069, 11.1743], [13.3985, 0.696, 12.4948], [4.5187, -1.9029, 13.923], [13.3874, 1.8593, 15.0425], [7.4481, -3.3087, 11.18], [16.3859, 0.6793, 12.5067], [7.4697, -1.8961, 13.9413], [7.4616, -4.8493, 15.0497], [0.0013, -2.3463, 15.9492], [8.9356, -5.2922, 10.5471], [8.9357, -1.3361, 11.8114], [8.9355, -3.9236, 13.2574], [8.9356, -6.7491, 14.5046], [2.9755, 1.3664, 10.5438], [11.9032, -1.313, 11.8129], [11.8912, -3.8762, 13.2535], [2.9979, 0.0379, 14.4021], [5.9549, 1.36, 10.5299], [14.88, -1.3126, 11.7987], [5.9251, 2.7761, 13.1959], [6.001, 0.09, 14.4008], [8.9357, 1.3516, 10.5168], [8.9355, 5.3544, 11.8084], [8.9359, 2.7977, 13.1342], [8.9359, 0.1037, 14.3774], [11.9162, 1.36, 10.5299], [2.9913, -1.3126, 11.7984], [11.9456, 2.776, 13.1961], [11.87, 0.0904, 14.4008], [14.8957, 1.3664, 10.5438], [5.968, -1.313, 11.8128], [5.9798, -3.8763, 13.2533], [14.8736, 0.0378, 14.4021]]}}}, {"form": 2, "energy, eV": {"r²SCAN": 0.03, "PBEsol": 0.09, "RPBE": 0.13}, "in r²SCAN": {"parts": [{"part": "Al adatom", "height over the top": 1.25, "straight beneath": "Al, 6.5 down", "neighbours": {"Rh": "2 at 2.42", "Al": "1 at 2.80, 1 at 2.92"}, "moment": 0.34}], "its vibrations' entropy over form 1's, in k": -1.3, "its share of these defects at 300 °C": 0.13}}], "hops, with energies likewise": [{"hop": 1, "from form": 1, "to form": 2, "moves": ["Al goes 2.26 Å"], "saddle, eV": {"r²SCAN": 0.23, "PBEsol": 0.2, "RPBE": 0.23}, "r²SCAN Vineyard prefactor from form 1, THz": 4.1}, {"hop": 2, "from form": 1, "to form": 2, "moves": ["Al goes 2.97 Å, from off the sites to Al's site", "Al goes 2.91 Å, from Al's site to off the sites"], "saddle, eV": {"r²SCAN": 1.15, "PBEsol": 1.11, "RPBE": 1.0}, "r²SCAN Vineyard prefactor from form 1, THz": 5.9}], "directions": {"along [001]": {"the hops in one period of r²SCAN's route, each in some orientation and sense": [1, 1], "limiting hop": {"r²SCAN": 1, "PBEsol": 1, "RPBE": 1}, "migration barrier, eV": {"r²SCAN": 0.23, "PBEsol": 0.2, "RPBE": 0.23, "spread": "0.03 eV, or 14% of their mean size"}, "activation energy, with its formation, eV": {"r²SCAN": 1.61, "PBEsol": 1.54, "RPBE": 1.44, "spread": "0.17 eV, or 11% of their mean size"}, "rates": {"r²SCAN unstable mode, i THz": 2.4, "r²SCAN Vineyard prefactor from form 1, in the fixed cell, THz": 4.1, "log10 of the passages over one such saddle each way, per second, over the number of defects in the lowest form": {"100 °C": {"r²SCAN": 9.5, "PBEsol": 9.9, "RPBE": 9.4, "spread": 0.5}, "300 °C": {"r²SCAN": 10.6, "PBEsol": 10.8, "RPBE": 10.6, "spread": 0.2}, "400 °C": {"r²SCAN": 10.9, "PBEsol": 11.1, "RPBE": 10.9, "spread": 0.2}}}, "log10 of the defect's own diffusion coefficient at 300 °C, in cm²/s": {"r²SCAN": -4.8, "PBEsol": -4.6, "RPBE": -4.8}, "log10 of δD, in cm³/s": {"100 °C": {"r²SCAN": -32.0, "PBEsol": -31.0, "RPBE": -29.7, "spread": 2.3}, "300 °C": {"r²SCAN": -24.4, "PBEsol": -23.7, "RPBE": -22.9, "spread": 1.5}, "400 °C": {"r²SCAN": -22.3, "PBEsol": -21.7, "RPBE": -21.0, "spread": 1.3}}, "limiting saddle, in r²SCAN": {"moving atoms": [{"element": "Al", "off the straight line": 0.27, "neighbours": {"Rh": "1 at 2.49, 1 at 3.01", "Al": "1 at 2.58, 1 at 3.20"}, "Bader charge": 0.65}], "structure": {"elements, in order": "Al18Rh18Al25Rh24", "positions": [[10.4249, -1.998, 7.166], [10.4249, -4.6621, 8.4981], [10.4249, -0.666, 9.8301], [13.4034, -1.998, 7.166], [4.4678, 1.9981, 8.4981], [13.4034, -0.666, 9.8301], [7.4464, 4.6622, 7.166], [7.4464, 1.9981, 8.4981], [16.382, -0.666, 9.8301], [10.4249, 4.6622, 7.166], [10.4249, 1.9981, 8.4981], [1.4893, -0.666, 9.8301], [4.4678, -1.998, 7.166], [13.4034, 1.9981, 8.4981], [4.4678, -0.666, 9.8301], [7.4464, -1.998, 7.166], [7.4464, -4.6621, 8.4981], [7.4464, -0.666, 9.8301], [8.9356, -3.9961, 6.5], [0.0, 0.0, 7.832], [8.9356, -2.6641, 9.1641], [11.9142, -3.9961, 6.5], [2.9785, 0.0, 7.832], [11.9142, -2.6641, 9.1641], [5.9571, 2.6641, 6.5], [5.9571, 0.0, 7.832], [5.9571, 3.9961, 9.1641], [8.9356, 2.6641, 6.5], [8.9356, 0.0, 7.832], [8.9356, 3.9961, 9.1641], [11.9142, 2.6641, 6.5], [11.9142, 0.0, 7.832], [11.9142, 3.9961, 9.1641], [5.9571, -3.9961, 6.5], [14.8927, 0.0, 7.832], [5.9571, -2.6641, 9.1641], [10.4218, -3.3056, 11.1778], [1.4982, 0.6915, 12.4984], [10.398, -1.9065, 13.9361], [10.4253, -4.8373, 15.0467], [13.39, -3.3134, 11.1666], [4.469, 0.6855, 12.4957], [13.3907, -1.9439, 13.9346], [4.4774, 1.8502, 15.0458], [7.4453, 3.3419, 11.1399], [7.4495, 0.7132, 12.4964], [7.4017, 4.6931, 13.6607], [7.4739, 2.0486, 15.1656], [10.4394, 3.3498, 11.1688], [10.4265, 0.6923, 12.4948], [10.4408, 4.7122, 13.9315], [10.4196, 1.8544, 15.0489], [4.4726, -3.3049, 11.1805], [13.4079, 0.6911, 12.5079], [4.507, -1.9023, 13.9399], [13.4228, 1.8071, 15.0582], [7.4465, -3.3071, 11.1797], [16.3797, 0.6902, 12.5065], [7.4488, -1.9082, 13.9443], [7.4425, -4.8221, 15.0364], [-1.014, -1.6074, 16.1625], [8.9343, -5.2916, 10.5473], [8.9323, -1.3278, 11.816], [8.9341, -3.9086, 13.2552], [8.9188, -6.7094, 14.5025], [2.9763, 1.3644, 10.5398], [11.9094, -1.3175, 11.8108], [11.8992, -3.8808, 13.2441], [2.9784, 0.0262, 14.4046], [5.9558, 1.3541, 10.528], [14.8704, -1.3057, 11.7799], [5.9312, 2.7608, 13.1808], [5.9976, 0.0891, 14.404], [8.9398, 1.3553, 10.5301], [8.951, 5.3625, 11.8003], [8.9529, 2.7769, 13.1791], [8.9104, 0.0836, 14.3941], [11.9198, 1.3654, 10.5443], [2.9828, -1.3183, 11.8126], [11.9339, 2.784, 13.2527], [11.9189, 0.0263, 14.4011], [14.894, 1.3689, 10.5462], [5.9626, -1.3211, 11.8169], [5.9624, -3.8959, 13.2526], [14.9326, -0.0354, 14.4576]]}}}, "across [001]": {"the hops in one period of r²SCAN's route, each in some orientation and sense": [2, 1], "limiting hop": {"r²SCAN": 2, "PBEsol": 2, "RPBE": 2}, "migration barrier, eV": {"r²SCAN": 1.15, "PBEsol": 1.11, "RPBE": 1.0, "spread": "0.15 eV, or 14% of their mean size"}, "activation energy, with its formation, eV": {"r²SCAN": 2.54, "PBEsol": 2.44, "RPBE": 2.21, "spread": "0.33 eV, or 14% of their mean size"}, "rates": {"r²SCAN unstable mode, i THz": 2.9, "r²SCAN Vineyard prefactor from form 1, in the fixed cell, THz": 5.9, "log10 of the passages over one such saddle each way, per second, over the number of defects in the lowest form": {"100 °C": {"r²SCAN": -2.8, "PBEsol": -2.2, "RPBE": -0.7, "spread": 2.1}, "300 °C": {"r²SCAN": 2.6, "PBEsol": 3.0, "RPBE": 4.0, "spread": 1.4}, "400 °C": {"r²SCAN": 4.1, "PBEsol": 4.5, "RPBE": 5.3, "spread": 1.2}}}, "log10 of the defect's own diffusion coefficient at 300 °C, in cm²/s": {"r²SCAN": -11.5, "PBEsol": -11.0, "RPBE": -10.1}, "log10 of δD, in cm³/s": {"100 °C": {"r²SCAN": -43.0, "PBEsol": -41.7, "RPBE": -38.6, "spread": 4.4}, "300 °C": {"r²SCAN": -31.0, "PBEsol": -30.2, "RPBE": -28.2, "spread": 2.8}, "400 °C": {"r²SCAN": -27.7, "PBEsol": -27.0, "RPBE": -25.3, "spread": 2.4}}, "limiting saddle, in r²SCAN": {"moving atoms": [{"element": "Al", "off the straight line": 0.22, "neighbours": {"Al": "2 at 2.57, 1 at 2.79", "Rh": "1 at 2.61"}, "Bader charge": 0.3}, {"element": "Al", "off the straight line": 0.44, "neighbours": {"Rh": "1 at 2.40, 1 at 2.42", "Al": "1 at 2.57"}, "Bader charge": 1.11}], "structure": {"elements, in order": "Al18Rh18Al25Rh24", "positions": [[10.4249, -1.998, 7.166], [10.4249, -4.6621, 8.4981], [10.4249, -0.666, 9.8301], [13.4034, -1.998, 7.166], [4.4678, 1.9981, 8.4981], [13.4034, -0.666, 9.8301], [7.4464, 4.6622, 7.166], [7.4464, 1.9981, 8.4981], [16.382, -0.666, 9.8301], [10.4249, 4.6622, 7.166], [10.4249, 1.9981, 8.4981], [1.4893, -0.666, 9.8301], [4.4678, -1.998, 7.166], [13.4034, 1.9981, 8.4981], [4.4678, -0.666, 9.8301], [7.4464, -1.998, 7.166], [7.4464, -4.6621, 8.4981], [7.4464, -0.666, 9.8301], [8.9356, -3.9961, 6.5], [0.0, 0.0, 7.832], [8.9356, -2.6641, 9.1641], [11.9142, -3.9961, 6.5], [2.9785, 0.0, 7.832], [11.9142, -2.6641, 9.1641], [5.9571, 2.6641, 6.5], [5.9571, 0.0, 7.832], [5.9571, 3.9961, 9.1641], [8.9356, 2.6641, 6.5], [8.9356, 0.0, 7.832], [8.9356, 3.9961, 9.1641], [11.9142, 2.6641, 6.5], [11.9142, 0.0, 7.832], [11.9142, 3.9961, 9.1641], [5.9571, -3.9961, 6.5], [14.8927, 0.0, 7.832], [5.9571, -2.6641, 9.1641], [10.425, -3.3048, 11.1689], [1.4893, 0.7044, 12.4816], [10.4182, -1.9397, 13.878], [10.4307, -4.818, 15.0364], [13.4028, -3.2989, 11.1716], [4.4776, 0.6997, 12.4814], [13.4074, -1.9291, 13.9283], [4.493, 1.8486, 15.0482], [7.4521, 3.3476, 11.1794], [7.4505, 0.6986, 12.4886], [7.4442, 4.7172, 13.9413], [7.4522, 1.8138, 15.0691], [10.4246, 3.3414, 11.1742], [10.424, 0.7348, 12.5472], [10.4745, 4.8093, 13.7517], [10.4352, 0.7927, 16.1356], [4.4536, -3.3194, 11.2011], [13.4021, 0.7009, 12.4895], [4.468, -1.944, 13.93], [13.3595, 1.8249, 15.0339], [7.4423, -3.3048, 11.176], [16.3809, 0.6873, 12.4954], [7.458, -1.9221, 13.9208], [7.4456, -4.8333, 15.0522], [0.8512, -3.4296, 15.6521], [8.9333, -5.2916, 10.5394], [8.9371, -1.3239, 11.7949], [8.9342, -3.8966, 13.2379], [8.9466, -6.6439, 14.4161], [2.9807, 1.3715, 10.5361], [11.9118, -1.3122, 11.807], [11.9153, -3.8791, 13.2351], [3.0023, 0.0513, 14.3841], [5.9579, 1.3669, 10.5329], [14.8921, -1.3174, 11.8056], [5.9498, 2.7753, 13.2225], [5.9549, 0.0237, 14.3847], [8.9372, 1.3567, 10.5321], [8.9273, 5.3453, 11.7945], [8.9255, 2.7755, 13.2274], [8.9532, 0.0034, 14.3954], [11.9098, 1.3583, 10.5386], [2.9918, -1.308, 11.784], [11.8984, 2.7711, 13.2514], [11.9108, -0.01, 14.4155], [14.8928, 1.3689, 10.5405], [5.9579, -1.3213, 11.8045], [5.9635, -3.8845, 13.2497], [14.8962, 0.026, 14.3943]]}}}}, "for reference, copper's adatom on (111), calculated alike": {"migration barrier, eV": {"r²SCAN": 0.05, "PBEsol": 0.05, "RPBE": 0.05}, "activation energy, with its formation, eV": {"r²SCAN": 0.94, "PBEsol": 0.99, "RPBE": 0.75}}, "doubts": ["Some of these results are doubtful; see the notes after them."], "notes_on_the_results": {"doubts": ["The search found other magnetic states, lower by up to 0.02 eV in r²SCAN. Their energies are used, but their structures weren't relaxed again. r²SCAN tends to overstate metals' magnetism."]}, "run_times": ["r²SCAN relaxation of the crystal, and its stresses in each functional, in the DFT code (2 atoms): 15 s on 16 vCPUs (AMD EPYC).", "r²SCAN relaxation of the clean face in the DFT code (14 atoms): 9 s on 16 vCPUs (AMD EPYC).", "r²SCAN relaxation, 3 runs (84 to 85 atoms): 12 to 15 s each on one H100.", "r²SCAN single point, with a search for lower electronic states, in the DFT code, 5 runs (84 to 85 atoms): 22 to 41 s each on one H100.", "PBEsol single point, with a search for lower electronic states, in the DFT code, 5 runs (84 to 85 atoms): 13 to 27 s each on one H100.", "RPBE single point, with a search for lower electronic states, in the DFT code, 5 runs (84 to 85 atoms): 14 to 28 s each on one H100.", "r²SCAN vibrations in the DFT code (84 atoms): 57 s on one H100.", "search for forms and paths on a learned potential, 2 runs (85 atoms): 287 to 415 s each on 16 vCPUs (Intel Xeon).", "r²SCAN single points on proposed structures in the DFT code, 2 runs (85 atoms): 8 to 16 s each on one H100.", "r²SCAN climbing-image elastic band in the DFT code, 2 runs (85 atoms): 22 to 37 s each on one H100.", "r²SCAN vibrations, for some of the atoms, in the DFT code, 9 runs (85 atoms): 2,978 to 18,947 s each on 16 vCPUs (AMD EPYC, Intel Xeon).", "r²SCAN vibrations, for some of the atoms, in the DFT code (85 atoms): 113 s on one H100."]}